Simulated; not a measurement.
{"formula": "C19H14IN", "space_group": "P-1", "property": "relaxed structure and formation energy", "method": {"name": "r²SCAN+rVV10", "program": "dft", "known_error": "On molecular and organic crystals with hydrogen in our tests, none with a Hubbard U, it put 14 formation energies 0.1 eV per atom below their measured enthalpies, and made volumes 5% too small, on average. Its competing phases and elements may have used any of our builds. Put on one zero, their energies agreed within 0.13 meV per atom in nine of ten, but about one magnetic run in fifty ended in another state."}, "notes": ["The values with spin–orbit coupling rest on a further run, with no atom moved. All the others leave it out.", "The hull is built from a list of measured and predicted phases of these elements, in the same method. Most of those were relaxed by a learned potential and then loosely by DFT, which in a few left the potential's cell as it was.", "The formation energy leaves out zero-point energy, which matters with so much hydrogen.", "The cohesive energy is relative to free atoms, and not to free molecules.", "An organic compound can lie far above the hull and still keep, since its bonds change only over high barriers.", "The groups are judged by their atoms' distances, and leave out bonds to metals.", "A label such as C1 counts that element's sites, in the structure's order.", "The formation energy is relative to graphite, H₂ molecules, N₂ molecules and solid I₂.", "Our list of phases has no other structure of this formula, so none was compared.", "In a crystal of molecules, the gap in r²SCAN+rVV10 was typically 35 to 45% narrower than by G₀W₀ in our tests."], "values": {"formation_energy_eV_per_atom": 0.033, "energy_above_hull_meV_per_atom": 210, "cohesive_energy_eV_per_atom": 5.27, "band_gap_eV": 2.41, "gap_is_direct": true, "least_direct_gap_eV": 2.41, "density_g_per_cm3": 1.75, "volume_Å3_per_atom": 10.37, "magnetic_order": "none", "formation_energy_with_spin_orbit_eV_per_atom": 0.033, "band_gap_with_spin_orbit_eV": 2.41, "least_direct_gap_with_spin_orbit_eV": 2.41, "covalent_groups_of_non_metals_per_formula_unit": {"C19H14IN": 1}, "dimensions_of_bonding": 0, "is_polar": false, "nearest_neighbours_Å": {"C–H": 1.08, "C–C": 1.37, "C–N": 1.37, "C–I": 2.1}, "neighbours": {"C1, C2, C4, C5, C6, C10, C13, C16, C17 and C18": "1 H at 1.08 to 1.09 Å and 2 C at 1.38 to 1.41 Å (C–C–C 107 to 122°)", "C3 and C7": "1 N at 1.39 to 1.40 Å and 2 C at 1.39 to 1.42 Å", "C8": "1 H at 1.08 Å, 1 N at 1.37 Å and 1 C at 1.38 Å (N–C–C 108°)", "C9, C11, C14 and C19": "3 C at 1.37 to 1.50 Å", "C12": "2 C at 1.37 and 1.44 Å (123° apart) and 1 I at 2.10 Å", "C15": "3 H (2 at 1.09 and 1 at 1.10 Å) and 1 C at 1.50 Å", "H1, H2, H3, H4, H5, H6, H7, H8, H9, H10, H11, H12, H13 and H14": "1 C at 1.08 to 1.10 Å", "N": "3 C (1 at 1.37, 1 at 1.39 and 1 at 1.40 Å)", "I": "1 C at 2.10 Å"}, "lowest_mixture_of_other_formulas": [{"formula": "C", "share_of_atoms": 0.471}, {"formula": "CH4", "space_group": "I-43m", "share_of_atoms": 0.357, "formation_energy_eV_per_atom": -0.258, "structure_is_from": "the Materials Project"}, {"formula": "NH4I", "space_group": "P4/nmm", "share_of_atoms": 0.171, "formation_energy_eV_per_atom": -0.499, "structure_is_from": "the Materials Project"}], "energy_above_that_mixture_meV_per_atom": 210}, "structure": {"cell": {"a": 9.258, "b": 9.5, "c": 10.217, "alpha": 111.69, "beta": 115.79, "gamma": 93.29}, "sites": [["C", "2i", 0.0131, 0.227, 0.2901], ["C", "2i", 0.0525, 0.204, 0.8207], ["C", "2i", 0.049, 0.5415, 0.7427], ["C", "2i", 0.0406, 0.3452, 0.2489], ["C", "2i", 0.0818, 0.7507, 0.1597], ["C", "2i", 0.1038, 0.7798, 0.6594], ["C", "2i", 0.1137, 0.3094, 0.7807], ["C", "2i", 0.0999, 0.6188, 0.1858], ["C", "2i", 0.1721, 0.5485, 0.6961], ["C", "2i", 0.1945, 0.6694, 0.6532], ["C", "2i", 0.2419, 0.3182, 0.7406], ["C", "2i", 0.2669, 0.4337, 0.6975], ["C", "2i", 0.3319, 0.0815, 0.6187], ["C", "2i", 0.3433, 0.2041, 0.7539], ["C", "2i", 0.3363, 0.1054, 0.1847], ["C", "2i", 0.4344, 0.9806, 0.6373], ["C", "2i", 0.4416, 0.879, 0.0745], ["C", "2i", 0.4565, 0.2216, 0.9077], ["C", "2i", 0.4502, 1.0004, 0.2091], ["H", "2i", 0.0845, 0.1407, 0.2842], ["H", "2i", 0.1015, 0.1067, 0.8332], ["H", "2i", 0.1248, 0.8714, 0.6256], ["H", "2i", 0.1317, 0.3498, 0.2099], ["H", "2i", 0.159, 0.8061, 0.1287], ["H", "2i", 0.1854, 0.5485, 0.1773], ["H", "2i", 0.2431, 0.0648, 0.4981], ["H", "2i", 0.2863, 0.6763, 0.6155], ["H", "2i", 0.2066, 0.0368, 0.1026], ["H", "2i", 0.3476, 0.1871, 0.2989], ["H", "2i", 0.3532, 0.8632, 0.9544], ["H", "2i", 0.4246, 0.8867, 0.5304], ["H", "2i", 0.3639, 0.1741, 0.129], ["H", "2i", 0.4661, 0.3169, 1.0134], ["N", "2i", 0.0189, 0.4187, 0.7779], ["I", "2i", 0.4569, 0.4496, 0.6391]], "relaxed_in": "r²SCAN+rVV10", "before_relaxation": {"source": "a measured one from the Crystallography Open Database", "space_group": "P-1", "cell": {"a": 9.436, "b": 9.792, "c": 9.984, "alpha": 110.44, "beta": 114.91, "gamma": 93.24}, "sites": [["C", "2i", 0.0155, 0.2371, 0.2878], ["C", "2i", 0.0412, 0.2043, 0.8169], ["C", "2i", 0.0445, 0.5373, 0.7431], ["C", "2i", 0.0456, 0.3535, 0.2493], ["C", "2i", 0.0891, 0.7514, 0.1643], ["C", "2i", 0.1029, 0.7739, 0.6658], ["C", "2i", 0.1051, 0.3092, 0.7785], ["C", "2i", 0.1052, 0.6225, 0.188], ["C", "2i", 0.1677, 0.548, 0.7003], ["C", "2i", 0.1933, 0.6679, 0.6608], ["C", "2i", 0.2347, 0.321, 0.7409], ["C", "2i", 0.2627, 0.4353, 0.7016], ["C", "2i", 0.308, 0.0849, 0.614], ["C", "2i", 0.3329, 0.2071, 0.7502], ["C", "2i", 0.3622, 0.1038, 0.2101], ["C", "2i", 0.4054, 0.9844, 0.6268], ["C", "2i", 0.4482, 0.8753, 0.0905], ["C", "2i", 0.4542, 0.2259, 0.8993], ["C", "2i", 0.4713, 0.9966, 0.2261], ["H", "2i", 0.0765, 0.1632, 0.2827], ["H", "2i", 0.0796, 0.1192, 0.8279], ["H", "2i", 0.1215, 0.8539, 0.6378], ["H", "2i", 0.1268, 0.3601, 0.2178], ["H", "2i", 0.1562, 0.8024, 0.1389], ["H", "2i", 0.1846, 0.5689, 0.1813], ["H", "2i", 0.2237, 0.0694, 0.511], ["H", "2i", 0.2747, 0.6765, 0.6299], ["H", "2i", 0.2826, 0.0706, 0.096], ["H", "2i", 0.3067, 0.1055, 0.2743], ["H", "2i", 0.3639, 0.8603, 0.9876], ["H", "2i", 0.3865, 0.9006, 0.5318], ["H", "2i", 0.4265, 0.2048, 0.2497], ["H", "2i", 0.4709, 0.3079, 0.9947], ["N", "2i", 0.0135, 0.416, 0.7768], ["I", "2i", 0.4515, 0.4539, 0.6461]]}}, "measured": ["The calculation began from the structure of COD 4026456 (Journal of Organic Chemistry, 2011, doi:10.1021/jo200638k)."], "notes_on_the_results": {"notes": ["DFT reaches this structure both by itself and after a learned potential has taken the relaxation's first steps. No distortion of lower symmetry was looked for, except any that an order of spins or orbitals brings, so the crystal may be unstable against one.", "The strongest bonds, judged by their lengths, form separate C₁₉H₁₄NI groups, and the shortest contact between those is H–H at 2.34 Å. Between atoms other than H it is C–C at 3.16 Å.", "No moments survive from a start with parallel spins.", "The band gap is direct, at the zone-boundary point k = (0, 0.5, 0). The conduction bands are as low at a point near k = (0.28, −0.54, 0), to within 0.01 eV. Here k is in the reciprocal axes of the conventional cell."]}, "run_times": {"relaxation_and_ground_state": ["The learned potential PET-MAD, first guess at the structure, which DFT may not use (70 atoms): 38 s on 4 vCPUs (Intel Xeon).", "r²SCAN+rVV10 single point, 3 runs (70 atoms): from 9 s (8 k-points) to 16 s (18 k-points, spin-polarised) on 16 vCPUs (AMD EPYC), summing to 37 s.", "r²SCAN+rVV10 relaxation, 4 runs (70 atoms): from 13 s (18 k-points, 2 steps) to 43 s (4×4×4 k-mesh, 2 steps) on 16 vCPUs, summing to 2.1 min.", "r²SCAN+rVV10 single point with band energies, 2 runs (70 atoms, 18 k-points): 15 s (bands at 22 k-points) and 26 s (bands at 77 k-points) on 16 vCPUs (AMD EPYC).", "r²SCAN+rVV10+SOC single point with band energies (70 atoms, 8 k-points, bands at 12 k-points): 35 s on 16 vCPUs (Intel Xeon).", "Together these used 66 vCPU-minutes."]}}